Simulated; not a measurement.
{"material": "amorphous B₄₀H₃₁N₂₉ at 2.009 g/cm³", "nominal_atomic_percent": {"B": 40.0, "H": 31.0, "N": 29.0}, "how_its_cells_were_made": "Learned potentials (NEPs) cooled 6 melts of about 128 atoms (starting temperature 3300 to 3800 K) at 7.2 to 120 K/ps, at the stated density. Of several coolings of each, the amorphous one of lowest energy was annealed by the learned potential PET-MAD. The amorphous ones were 6 from NEP89. VASP, in r²SCAN+rVV10 without spin, then relaxed each glass's atoms at 0 K. Springs hindered gas molecules from forming while it was hot. The density is an input. So fast a quench leaves far more dangling bonds than a real film has, and the composition may really crystallise or unmix.", "cell": "Number 5 of 6. One cell's values scatter about the glass's.", "atoms_in_the_cell": {"B": 51, "H": 39, "N": 36}, "structure": {"method": "A learned potential's quench, last relaxed in r²SCAN+rVV10 by our DFT code.", "cubic_cell_side_angstrom": 9.673, "positions_angstrom": {"B": [[2.99, 7.26, 4.9], [4.55, 7.99, 4.73], [7.58, 0.81, 1.27], [6.74, 9.57, 8.56], [1.89, 4.51, 5.11], [2.81, 6.19, 2.27], [3.96, 5.02, 3.35], [1.69, 9.63, 8.33], [5.62, 6.89, 2.07], [4.55, 5.59, 1.81], [4.49, 6.19, 4.64], [3.1, 8.62, 3.86], [9.62, 4.27, 0.34], [8.07, 7.13, 8.58], [0.45, 6.43, 8.81], [5.71, 7.29, 3.76], [0.82, 2.51, 1.79], [4.94, 7.62, 8.59], [8.64, 8.49, 0.22], [4.67, 8.5, 2.67], [6.47, 2.55, 4.87], [5.28, 0.49, 0.61], [0.98, 0.45, 6.19], [6.27, 0.21, 6.95], [4.03, 7.18, 1.4], [8.71, 6.41, 3.86], [5.54, 5.62, 3.19], [5.96, 1.1, 2.92], [2.23, 3.39, 3.73], [8.28, 4.25, 4.94], [4.44, 2.7, 4.73], [8.63, 4.23, 2.6], [2.88, 8.34, 6.97], [8.77, 6.24, 6.3], [1.19, 2.32, 9.29], [9.33, 8.46, 7.52], [9.01, 8.52, 5.11], [8.61, 8.57, 2.65], [2.06, 4.47, 8.86], [1.95, 2.56, 5.19], [8.88, 6.37, 1.44], [4.99, 8.62, 6.28], [2.68, 5.74, 4.11], [8.06, 4.05, 7.44], [4.48, 5.05, 8.54], [2.05, 7.28, 3.53], [3.55, 1.06, 6.78], [6.83, 5.99, 8.59], [2.9, 8.07, 2.24], [7.94, 2.74, 3.05], [3.81, 2.64, 9.17]], "H": [[2.24, 8.71, 1.49], [7.11, 0.61, 6.18], [2.38, 6.32, 6.68], [8.85, 0.55, 3.9], [6.28, 8.49, 6.51], [2.45, 9.12, 9.1], [3.37, 1.18, 0.86], [1.22, 7.33, 6.02], [8.33, 2.88, 7.43], [4.81, 5.77, 5.72], [3.38, 3.03, 6.46], [6.37, 4.79, 3.33], [2.14, 2.12, 3.96], [9.57, 2.01, 5.4], [6.59, 7.03, 1.4], [2.63, 4.57, 6.07], [6.76, 7.58, 4.18], [1.46, 7.08, 8.82], [2.86, 6.34, 8.6], [0.92, 7.47, 3.63], [2.01, 5.76, 1.51], [5.37, 3.26, 6.67], [5.66, 4.42, 5.55], [0.78, 8.65, 8.24], [9.56, 0.9, 8.86], [6.74, 1.98, 9.45], [4.68, 4.73, 1.01], [5.06, 0.77, 5.42], [3.62, 1.51, 7.87], [4.07, 3.02, 2.69], [1.31, 4.48, 2.23], [0.79, 4.76, 5.44], [0.77, 0.44, 1.46], [7.32, 4.09, 9.4], [3.85, 7.4, 0.22], [5.75, 3.41, 8.72], [2.69, 0.02, 4.17], [6.16, 8.23, 0.44], [1.63, 0.8, 2.84]], "N": [[8.66, 5.01, 3.81], [9.1, 7.11, 0.21], [4.77, 3.61, 8.6], [1.33, 3.55, 2.61], [7.38, 4.61, 8.53], [3.78, 3.49, 3.55], [1.09, 1.16, 2.08], [3.32, 2.26, 5.79], [8.29, 4.86, 6.25], [8.7, 7.14, 2.62], [0.86, 1.09, 8.72], [8.79, 7.07, 5.13], [4.15, 8.05, 7.47], [4.88, 0.46, 6.37], [8.88, 4.96, 1.38], [2.21, 7.24, 6.26], [5.31, 0.09, 2.12], [8.13, 8.75, 8.55], [9.55, 9.16, 6.27], [7.25, 1.65, 2.41], [9.21, 6.91, 7.54], [5.44, 6.18, 8.59], [4.2, 1.49, 0.33], [8.78, 9.22, 3.89], [5.68, 8.71, 9.35], [8.35, 9.26, 1.38], [0.71, 4.99, 9.03], [0.84, 1.73, 5.65], [6.77, 1.01, 0.04], [0.17, 2.87, 0.51], [5.53, 1.75, 4.16], [7.78, 2.91, 4.52], [5.53, 3.41, 5.67], [3.11, 5.37, 8.49], [2.41, 3.09, 9.12], [2.3, 0.03, 6.84]]}}, "density": {"method": "It's an input.", "g_per_cm3": 2.01}, "pressure": {"method": "The static pressure at that density, in r²SCAN+rVV10 by our DFT code.", "known_error": "It was within 1.5 GPa of VASP's in 19 films. It depends on the quench, and isn't a prediction of a deposited film's stress.", "gpa": 4.4}, "thermal_conductivity": {"method": "Calculated by the harmonic theory of Allen and Feldman, in r²SCAN+rVV10 without spin, by our plane-wave PAW DFT code. That relaxed the cell's atoms again at its volume, to 0.003 eV/Å, and found its force constants by perturbation theory, at 500 eV and the k-point (¼, ¼, ¼). They were interpolated to 4×4×4 wavevectors, with the long-ranged forces of the Born charges. A mode's diffusivity sums its couplings to the others by the heat flux, and we gave that sum's delta function a Gaussian's standard deviation of 2.2 meV, which is four spacings of the lower half of the modes. The modes have Bose–Einstein statistics, and the structure is frozen at every temperature. Anharmonicity, the long free paths of sound waves, any electrons' heat and a film's interfaces are left out.", "known_error": "It failed its check, and can read far too low. For 17 films of silicon nitride, silicon and carbon at room temperature, it gave a median 0.7 of the measured value, and 0.4 to 1.0 for eight in ten. It told them apart no better than one constant does. Hydrogenated silicon came out at a third of the measured value, and a bulk diamond-like carbon at under a tenth. Three carbon films read 0.8 to 1.5 at room temperature, and 0.4 to 0.9 at 100 K.", "cautions": ["Some of these results are doubtful; see the notes after them."], "at_300_k_w_per_m_k": 1.1, "along_x_y_and_z_at_300_k_w_per_m_k": [0.866, 1.25, 1.18], "by_temperature_w_per_m_k": {"100 K": 0.374, "150 K": 0.594, "200 K": 0.789, "250 K": 0.956, "300 K": 1.1, "400 K": 1.31, "500 K": 1.46, "600 K": 1.56}, "notes_on_the_results": {"cautions": ["In this cell, halving or doubling the Gaussian changes the value at 100 K by 16%."]}}, "dielectric_response": {"method": "Perturbation theory in r²SCAN+rVV10 by our DFT code, on a shifted 2×2×2 mesh, with the ions' part from the harmonic modes at Γ. One soft mode can dominate that part in a cell.", "known_error": "These weren't checked against measurements, and defect levels in a quenched cell's gap can inflate them. In 16 cells the electronic constant was a median 7% above that of a method in VASP, and the static one 11%.", "electronic_dielectric_constant": 4.0, "static_dielectric_constant": 5.82, "mean_born_charges_e": {"B": 1.32, "H": 0.03, "N": -1.9}}, "run_times": ["r²SCAN+rVV10 relaxation, perturbation theory with a field and Allen–Feldman sums in our DFT code (126 atoms): 510 s on 16 vCPUs (AMD EPYC)."]}